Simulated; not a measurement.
{"formula": "MgZnSn", "space_group": "F-43m", "property": "relaxed structure and formation energy", "method": {"name": "r²SCAN", "program": "dft", "known_error": "On alloys and other crystals with few anions or none in our tests, it missed measured formation enthalpies by 0.05 eV per atom and volumes by 1.5% on average. Its competing phases and elements may have used any of our builds. Put on one zero, their energies agreed within 0.13 meV per atom in nine of ten, but about one magnetic run in fifty ended in another state."}, "notes": ["A learned potential took the relaxation's first steps, and DFT finished it. No distortion of lower symmetry was looked for, except any that an order of spins or orbitals brings, so the crystal may be unstable against one.", "The values with spin–orbit coupling rest on a further run, with no atom moved. All the others leave it out.", "The hull is built from a list of measured and predicted phases of these elements, in the same method. Most of those were relaxed by a learned potential and then loosely by DFT, which in a few left the potential's cell as it was.", "The states at the Fermi level are averaged over about 0.1 eV.", "The formation energy is relative to hcp Mg, hcp Zn and grey Sn.", "r²SCAN puts grey tin, the reference for Sn, about 0.1 eV per atom too far below white tin, the metal (against the real difference in Mehl et al., arXiv:2010.07168). So a metal's formation energy can be about 0.1 eV too high for each Sn atom, as our fit to measured intermetallics also finds, with a wide scatter. That changes its energy above the hull only where elemental Sn is a competing phase."], "structure": {"cell": {"a": 6.377}, "sites": [["Mg", "4a", 0, 0, 0], ["Zn", "4c", 0.25, 0.25, 0.25], ["Sn", "4b", 0.5, 0.5, 0.5]], "relaxed_in": "r²SCAN", "before_relaxation": {"source": "a calculated one from the Alexandria database", "space_group": "F-43m", "cell": {"a": 6.448}, "sites": [["Mg", "4a", 0, 0, 0], ["Zn", "4c", 0.25, 0.25, 0.25], ["Sn", "4b", 0.5, 0.5, 0.5]]}}, "values": {"formation_energy_eV_per_atom": -0.124, "energy_above_hull_meV_per_atom": 23, "cohesive_energy_eV_per_atom": 2.27, "band_gap_eV": 0.0, "states_at_fermi_level_per_eV_per_atom": 0.19, "unenhanced_sommerfeld_coefficient_mJ_per_K2_per_mol_of_atoms": 0.45, "density_g_per_cm3": 5.34, "volume_Å3_per_atom": 21.61, "magnetic_order": "none", "formation_energy_with_spin_orbit_eV_per_atom": -0.124, "band_gap_with_spin_orbit_eV": 0.0, "states_at_fermi_level_with_spin_orbit_per_eV_per_atom": 0.19, "dimensions_of_bonding": 3, "is_polar": false, "nearest_neighbours_Å": {"Mg–Zn": 2.76, "Zn–Sn": 2.76}, "neighbours": {"Mg": "4 Zn at 2.76 Å and 6 Sn at 3.19 Å", "Zn": "4 Sn at 2.76 Å and 4 Mg at 2.76 Å", "Sn": "4 Zn at 2.76 Å and 6 Mg at 3.19 Å"}, "lowest_mixture_of_other_formulas": [{"formula": "MgZn2", "space_group": "P6_3/mmc", "share_of_atoms": 0.5, "formation_energy_eV_per_atom": -0.165, "structure_is_from": "the Materials Project"}, {"formula": "Mg2Sn", "space_group": "Fm-3m", "share_of_atoms": 0.25, "formation_energy_eV_per_atom": -0.26, "structure_is_from": "the Materials Project"}, {"formula": "Sn", "share_of_atoms": 0.25}], "energy_above_that_mixture_meV_per_atom": 23}, "notes_on_the_results": {"notes": ["Learned potentials relaxed some other structures of this formula and put them higher, and DFT didn't calculate them, so one may still be lower. The nearest are in space groups P6_3mc and P6_3/mmc, and are estimated to lie about 45 and 135 meV per atom higher.", "The relaxed crystal is itself among the listed phases, one from Alexandria.", "No lower state came from starting with parallel spins.", "Its electrons could fill whole bands, but these overlap the next by at least 1.52 eV."]}, "run_times": {"relaxation_and_ground_state": ["The learned potential PET-MAD, first guess at the structure, which DFT may not use (3 atoms): 10 s on 4 vCPUs (Intel Xeon).", "r²SCAN single point, 4 runs (3 atoms): from 3 s (8×8×8 k-mesh, light settings) to 4 s (8×8×8 k-mesh, spin-polarised, light settings) on 4 vCPUs, summing to 14 s.", "r²SCAN relaxation, 2 runs (3 atoms): 5 s (9×9×9 k-mesh, 5 steps) and 8 s (15×15×15 k-mesh, 4 steps) on 4 vCPUs (AMD EPYC).", "r²SCAN single point with band energies (3 atoms, 9×9×9 k-mesh, bands at 132 k-points): 5 s on 4 vCPUs (AMD EPYC).", "r²SCAN single point with density of states (3 atoms, 13×13×13 k-mesh): 5 s on 4 vCPUs (Intel Xeon 6975P-C).", "r²SCAN+SOC single point with density of states (3 atoms, 13×13×13 k-mesh): 7 s on 16 vCPUs (Intel Xeon).", "Together these used 5.0 vCPU-minutes."]}}